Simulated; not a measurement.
{"formula": "Zr4MnRu3", "space_group": "P4/mmm", "property": "Mössbauer parameters", "of": {"nucleus": "99Ru"}, "method": {"name": "r²SCAN", "program": "dft", "known_error": "In our tests its isomer shifts missed 11 measured ones by 0.06 mm/s on average, of a range of 1.9."}, "notes": ["The parameters are for atoms at rest. Velocities are for the γ ray of 89.4 keV. The coupling is eQVzz, for the excited level's tabulated quadrupole moment Q of +231 mb (Stone, IAEA, INDC(NDS)-0833, 2021). A site's number counts its element's sites in the structure's order.", "The hyperfine field rests on the calculated magnetic order, leaves out its orbital and dipolar parts, which can be as large, and isn't given as a value. In our tests on two oxides, with parallel spins, it was 0.9 and 2.9 times the measured one.", "The isomer shift is against Ru metal, from the density at the nucleus by a straight line that is fitted to the measured shifts of 11 sites. Four of those are complex ions, which we calculated in salts of our own choice. We haven't compared this nucleus's calculated couplings with measured ones.", "The gradients are those of the magnetic state, whose order, uneven filling of the orbitals or slight distortion can give a site a gradient or an asymmetry that the structure's symmetry forbids.", "The remaining notes are on the crystal's structure and ground state.", "r²SCAN can give a metal moments that are too large, or that the real one lacks, and can choose the wrong order."], "structure": {"cell": {"a": 3.246, "c": 13.353}, "sites": [["Zr", "2g", 0, 0, 0.1319], ["Zr", "2g", 0, 0, 0.377], ["Mn", "1c", 0.5, 0.5, 0], ["Ru", "1d", 0.5, 0.5, 0.5], ["Ru", "2h", 0.5, 0.5, 0.2558]], "relaxed_in": "r²SCAN", "starting_structure": "a calculated one from the Alexandria database"}, "values": {"sites": {"Ru1": {"isomer_shift_mm_per_s": -0.03, "quadrupole_coupling_mm_per_s": 0.04, "Vzz_1e21_V_per_m2": 0.57, "asymmetry": 0, "Vzz_axis": "along c", "contact_hyperfine_field_T": null}, "Ru2": {"isomer_shift_mm_per_s": -0.01, "quadrupole_coupling_mm_per_s": 0.06, "Vzz_1e21_V_per_m2": 0.73, "asymmetry": 0, "Vzz_axis": "along c", "contact_hyperfine_field_T": null}}, "mean_isomer_shift_mm_per_s": -0.02}, "ground_state": {"method": "r²SCAN", "program": "dft", "energy_above_hull_meV_per_atom": 38, "magnetic_order": "ferromagnetic"}, "notes_on_the_results": {"notes": ["At Ru1 the calculation gives a contact hyperfine field of +0.9 T, counted as positive along the crystal's net spin moment.", "At Ru2 the calculation gives a contact hyperfine field of +5.9 T, counted as positive along the crystal's net spin moment.", "By Löwdin's projections, Ru1's d orbitals hold 7.44 electrons, and dxy + dx²−y² − (dxz + dyz)/2 − dz² is −0.02, with z along the axis of Vzz; Ru2's d orbitals hold 7.44 electrons, and dxy + dx²−y² − (dxz + dyz)/2 − dz² is −0.01, with z along the axis of Vzz. These counts move charge from anions to cations, so they compare only between sites with like neighbours, and to about 0.03 electron. A positive imbalance makes Vzz more positive, but uneven p orbitals, which aren't counted, often outweigh it."]}, "run_times": {"this_property": ["r²SCAN single point with electric field gradients, 2 runs (8 atoms, spin-polarised): 56 s (1,350 k-points) and 68 s (2,704 k-points) on 16 vCPUs (AMD EPYC).", "r²SCAN single point (8 atoms, 968 k-points, spin-polarised): 38 s on 16 vCPUs (AMD EPYC).", "Together these used 43 vCPU-minutes."]}}